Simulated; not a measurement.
{"formula": "Sr3CaRhO6", "space_group": "R-3c", "property": "effective masses", "method": {"name": "r²SCAN without spin–orbit coupling or phonons, as the bare bands' conductivity masses, averaged over each edge's carriers at 300 K", "program": "The DFT code and BoltzTraP2 26.3.1"}, "notes": ["A carrier's mass is the harmonic mean over directions.", "The distance to the next band is the least at one k-point, among the states within 0.1 eV of the edge.", "The masses are averaged over magnetic domains.", "A density-of-states mass is that of one band with both spins which would hold as many carriers.", "The moments are held in their order, which a real crystal may have lost at 300 K. Another order, even of nearly the same energy, can halve or double a heavy mass.", "Coordinates of k are in the reciprocal axes of the conventional cell.", "The remaining notes are on the crystal's structure and ground state.", "r²SCAN can choose the wrong magnetic order, or give one to a crystal that really has none."], "caution": "Some of these results are doubtful; see the notes after them.", "structure": {"cell": {"a": 9.716, "c": 11.435}, "sites": [["Sr", "18e", 0.3653, 0, 0.25], ["Ca", "6a", 0, 0, 0.25], ["Rh", "6b", 0, 0, 0], ["O", "36f", 0.0238, 0.1794, 0.395]], "relaxed_in": "r²SCAN", "starting_structure": "a calculated one from the Materials Cloud three-dimensional crystals database, as copied in the data set Massive Atomic Diversity"}, "values": {"electron_mass_mₑ": 6.1, "electron_masses_by_direction_mₑ": {"in the ab plane": 5.7, "along c": 7.2}, "electron_density_of_states_mass_mₑ": 5.1, "effective_density_of_conduction_states_at_300_K_per_cm3": 2.9e+20, "conduction_bottom_at": "near k = (0.28, 0, 0.44)", "distance_to_the_next_conduction_band_of_its_spin_eV": 0.0, "distance_to_the_conduction_bottom_of_the_other_spin_eV": 2.37, "hole_mass_mₑ": 3.1, "hole_masses_by_direction_mₑ": {"in the ab plane": 3.2, "along c": 3.0}, "hole_density_of_states_mass_mₑ": 3.8, "effective_density_of_valence_states_at_300_K_per_cm3": 1.8e+20, "valence_top_at": "near k = (0.17, 0.17, 0)", "distance_to_the_next_valence_band_of_its_spin_eV": 0.03, "distance_to_the_valence_top_of_the_other_spin_eV": 0.17}, "ground_state": {"method": "r²SCAN", "program": "dft", "energy_above_hull_meV_per_atom": 0, "magnetic_order": "ferromagnetic"}, "notes_on_the_results": {"notes": ["HSE06 puts the conduction bottom at Γ, so the electrons' masses may differ from these.", "HSE06 puts the valence top at Γ, so the holes' masses may differ from these.", "The gap of these bands, 0.12 eV, is well under HSE06's, 1.51, but HSE06 can overstate the gaps of such compounds, so either may be the nearer.", "The real crystal may be a metal, without these band edges.", "The remaining notes are on the crystal's structure and ground state.", "A distortion to a lower symmetry strains the crystal by up to 0.8% and shifts atoms by up to 0.04 Å, which is averaged out in the structure that is given.", "Without a U, the gap in r²SCAN of a compound with moments on an open d shell can be several times too narrow.", "The ground state leaves out spin–orbit coupling, which is strong on Rh, and can change or remove the moments, and with them the order and any gap."], "on_the_method": {"known_error": "We have no test on magnets or on bands as narrow as its electrons' and holes', whose masses depend strongly on the functional, and whose real carriers often hop as small polarons."}}, "run_times": {"this_property": ["r²SCAN single point with band energies, 6 runs (22 atoms, 128 k-points, spin-polarised): from 47 s (bands at 55 k-points) to 2.9 min (bands at 320 k-points) on 16 vCPUs, summing to 12 min.", "BoltzTraP2, band interpolation and Boltzmann transport (22 atoms, 9 bands, 568 irreducible k-points): 9 s on 4 vCPUs (AMD EPYC).", "Together these used 3.2 vCPU-hours."]}}